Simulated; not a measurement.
{"formula": "YAu2Bi", "space_group": "Fm-3m", "property": "plasma frequency and Fermi velocity", "method": {"name": "r²SCAN", "program": "The DFT code and BoltzTraP2 26.3.1", "known_error": "In our tests on 28 metals, its plasma frequencies missed the measured ones by 13% in the median and were mostly too high, most of all in the magnets Fe and FeSn, at 1.7 and 2.6 times the measured."}, "notes": ["BoltzTraP2 interpolated the bands from 3276 irreducible k-points. The sums over the Fermi surface are at 300 K, without spin–orbit coupling. The plasma frequency is Drude's, unscreened. All electrons are taken to have one mean free path λ, which isn't calculated. Correlations that make electrons heavier are left out."], "structure": {"cell": {"a": 7.157}, "sites": [["Y", "4a", 0, 0, 0], ["Au", "8c", 0.25, 0.25, 0.25], ["Bi", "4b", 0.5, 0.5, 0.5]], "relaxed_in": "r²SCAN", "starting_structure": "a calculated one from the Alexandria database"}, "values": {"plasma_frequency_eV": 5.04, "rms_fermi_velocity_1e5_m_per_s": 8.97, "resistivity_times_mean_free_path_1e-16_ohm_m2": 18.4}, "ground_state": {"method": "r²SCAN", "program": "dft", "energy_above_hull_meV_per_atom": 102, "magnetic_order": "none"}, "notes_on_the_results": {"notes": ["On their own k-mesh, these sums have 0.28 states per eV and atom at the Fermi level.", "The remaining notes are on the crystal's structure and ground state.", "Spin–orbit coupling takes the ground state's density of states at the Fermi level from 0.30 to 0.23 per eV per atom."]}, "run_times": {"this_property": ["r²SCAN single point with band energies, 9 runs (4 atoms, 8×8×8 k-mesh): from 6 s (bands at 35 k-points) to 12 s (bands at 320 k-points) on 4 vCPUs (AMD EPYC), summing to 92 s.", "r²SCAN single point with band energies, 3 runs (4 atoms, 8×8×8 k-mesh): from 11 s (bands at 1,240 k-points) to 15 s (bands at 1,638 k-points) on 16 vCPUs (AMD EPYC), summing to 39 s.", "BoltzTraP2, band interpolation and Boltzmann transport, 5 runs (4 atoms, 5 bands): from 10 s (84 irreducible k-points) to 30 s (1,240 irreducible k-points) on 4 vCPUs (AMD EPYC), summing to 82 s.", "BoltzTraP2, band interpolation and Boltzmann transport (4 atoms, 5 bands, 3,276 irreducible k-points): 2.4 min on 32 vCPUs (AMD EPYC).", "Together these used 99 vCPU-minutes."]}}